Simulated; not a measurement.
{"formula": "Sr2FeIrO6", "space_group": "C2/m", "property": "orbital make-up of the electronic states", "method": {"name": "r²SCAN+U (U = 2.5 eV on Fe), with Löwdin's projections of the states", "program": "our DFT code", "known_error": "In our tests on eleven compounds of Cr to Ni, VASP's U, which acts on other orbitals than our DFT code's, gave the d states 1 to 9 points more of the valence edge, in one made the lowest empty state another band's, and moved the d states' centre up by up to 0.4 eV and the anion's p down by up to 0.6 in the five where those were compared, while another choice of orbitals often changes a share by 10 to 60% of itself."}, "notes": ["Our DFT code projects the states on free atoms' orbitals, made orthogonal by Löwdin's method, and our own script averages over energy, so counts and shares are approximate.", "A shell's centre is the mean energy of the middle 80% of its filled states, over all its element's atoms, and its marks are the means around their 10% and 90% points. Its count includes its share of the bonds, so a formally empty shell has one too.", "What a shell has below the lowest energy that is counted, as in the 2s bands of N, O and F, is left out, so its count can be short.", "Energies are from the Fermi level, and states are counted down to −12 eV. A shell may have gaps between its marks, so its centre is a mean and needn't be a level. Weight in a distant band can pull a mark far out, and the centre too.", "The U lowers the filled states of the shell that it acts on and raises the empty ones, so these figures depend on its size.", "Densities of states are of both spins, and are converged to about 5%, except beside narrow peaks and in dips. Those at the Fermi level are averaged over about 0.1 eV, so beside a steep edge they take in its tail.", "The rest of the states lies in shells that aren't named, such as most elements' outer s, or in no orbital, as between the atoms. Most metals' empty p shells aren't projected on, so their neighbours' counts and shares take in part of that weight.", "The empty d shell of Sr is projected on for the shares, and not for the counts.", "The d shell of Sr is wide enough to take in part of the neighbours' states, so its weight at the Fermi level can be too high.", "These states are calculated without spin–orbit coupling, which would split Ir 5d.", "The remaining notes are on the crystal's structure and ground state.", "The magnetic orders were compared without spin–orbit coupling, which is strong on Ir, and can change which is lowest.", "r²SCAN+U can choose the wrong magnetic order, or give one to a crystal that really has none."], "caution": "The crystal's structure or ground state is in some doubt; see the notes after the results.", "values": {"filled_shells": {"Fe 3d": {"electrons_per_atom": 5.7, "centre_eV": -6.43, "lower_mark_eV": -8.2, "upper_mark_eV": -2.6}, "Ir 5d": {"electrons_per_atom": 6.3, "centre_eV": -4.77, "lower_mark_eV": -7.4, "upper_mark_eV": -0.6}, "O 2p": {"electrons_per_atom": 5.1, "centre_eV": -3.74, "lower_mark_eV": -6.9, "upper_mark_eV": -1.6}}, "states_at_the_fermi_level_per_eV_per_atom": 0.23, "mean_states_per_eV_per_atom_in_ranges_from_the_fermi_level": {"−1.5 to 0 eV": 0.3, "−0.3 to 0 eV": 0.17, "0 to 0.3 eV": 0.27, "0 to 1.5 eV": 0.13}, "shares_at_the_fermi_level_percent": {"Ir 5d": 50, "O 2p": 37, "Fe 3d": 8, "Sr 4d": 3, "the rest": 3}, "states_at_the_fermi_level_per_eV_per_atom_of_its_element": {"Sr 4d": 0.032, "Fe 3d": 0.17, "Ir 5d": 1.13, "O 2p": 0.14}}, "structure": {"cell": {"a": 9.629, "b": 5.552, "c": 5.596, "beta": 125.49}, "sites": [["Sr", "4i", 0.2499, 0, 0.7483], ["Fe", "2a", 0, 0, 0], ["Ir", "2d", 0, 0.5, 0.5], ["O", "4i", 0.2526, 0, 0.2074], ["O", "8j", 0.0235, 0.2525, 0.2766]], "relaxed_in": "r²SCAN+U (U = 2.5 eV on Fe)", "starting_structure": "a calculated one from the Materials Project"}, "ground_state": {"method": "r²SCAN+U", "program": "our DFT code", "energy_above_hull_meV_per_atom": 0, "magnetic_order": "ferromagnetic"}, "notes_on_the_results": {"notes": ["Within 1.5 eV of the Fermi level the density of states, per eV and atom and averaged over about 0.1 eV, is highest (0.51) at −0.80 eV. It stays above half of that from −1.13 to −0.43 eV. Unaveraged, it is under 0.002, as in a gap or a very light band, from about +0.83 to +1.48 eV.", "The remaining notes are on the crystal's structure and ground state.", "The crystal's relaxation began in space group P-1 with 10 atoms in the primitive cell, and ended within 0.03 Å of the higher symmetry of space group C2/m.", "The electrons with a U may settle in several states, and this is the lowest that a search found in this cell.", "The crystal comes out as a metal with its U, which suits insulators: a U favours moments, and an order of charges or orbitals that would open a gap can be missed."]}, "run_times": {"this_property": ["Our DFT code, r²SCAN+U single point with density of states, 2 runs (10 atoms, 576 k-points, 3,825-point k-mesh for the density of states, spin-polarised): 2.2 to 2.8 min each on 16 vCPUs (AMD EPYC).", "Of these, the runs added for the analysis of the shells (methods run: r²SCAN+U) used 36 vCPU-minutes.", "Of these, the runs added for the analysis of the Fermi level (methods run: r²SCAN+U) used 44 vCPU-minutes.", "A calculation may also rest on runs that weren't added for it."]}}